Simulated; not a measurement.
{"material": "amorphous SiO₂/largely crystalline HfO₂ with an oxide layer of 75% Ac and 25% Lu", "family": "dipole layers between amorphous silica and largely crystalline hafnia", "design": {"dopant": "Ac", "codopant": "Lu", "share": 25}, "added_cations_1e14_per_cm2": {"Ac": 5.44, "Lu": 1.81}, "method": "Learned potentials made this structure. NEP89 quenched the two films, and PET-MAD relaxed them, and then, with every mass set to 25 u, melted the middle of the stack at 5000 K, held it at 3200 K for 4.5 ps, cooled it to 1400 K in 9 ps and then to 100 K, and relaxed it. r²SCAN at 500 eV (PAW, Γ point, dipole correction) then relaxed it for up to 12 steps, towards 0.12 eV/Å. Atoms tagged 0 stayed where the potentials put them, and those tagged 2 moved as one body. The undoped stacks' and crystalline oxides' values were calculated beforehand in the DFT code, with the same PAW files. A threshold shift is the vacuum step of a blank, which is the same stack with a layer of HfO₂, less this stack's.", "check_against_measurements": "This method missed its check: for six elements, differences between mean shifts were 0.32 V off, where 0.25 was allowed and predicting no change gives 0.44. That supports a large change's direction, and not its size. The other quantities are unchecked. No measured shift was compared for Ac. No measured shift was compared for Lu.", "limits": "There is no silicon channel, gate metal or fixed charge, and the layer was put at the interface by hand. The potentials have no explicit long-range electrostatics. PET-MAD's energies favour large dipoles more than r²SCAN's do, so it probably exaggerates differences between layers. The slab's free faces can set its gap. The melt's height is fixed by an assumed volume for each oxide, which the added thickness mostly repeats.", "note": "This is one small glass. Its step scatters from glass to glass by 0.6 to 1.2 V, depending on the layer, so only the mean of many is a prediction. A state's shares are as the DFT code divides it among the atoms, and another division would give other shares.", "zero_of_the_shifts": "The blank only adds HfO₂ to HfO₂, which should shift nothing, yet its vacuum step lies 0.26 ± 0.05 V from that of the stack with no layer, for an unknown cause. So the zero of these shifts is unsure by about that much, and those from the blank were mostly more negative than the measured ones.", "threshold_shift_of_all_cells_V": {"mean": -0.499, "standard_error": 0.071, "cells": 128, "mean_from_the_stack_with_no_layer": -0.234}, "r2SCAN": {"vacuum_step_hafnia_less_silica_eV": -1.081, "slab_gap_eV": 4.07, "highest_filled_state_shares": {"O": 0.89, "Si": 0.0, "Hf": 0.01, "Ac": 0.06, "Lu": 0.04}, "lowest_empty_state_shares": {"O": 0.42, "Si": 0.0, "Hf": 0.58, "Ac": 0.0, "Lu": 0.0}, "threshold_shift_V": -0.744, "largest_force_left_eV_per_angstrom": 0.1, "dopants": {"Ac": {"effective_coordination_number": 5.51, "oxygen_bond_angstrom": 2.534, "share_of_its_oxygens_on_Si": 0.4, "share_of_its_oxygens_on_Hf": 0.56}, "Lu": {"effective_coordination_number": 4.49, "oxygen_bond_angstrom": 2.14, "share_of_its_oxygens_on_Si": 0.3, "share_of_its_oxygens_on_Hf": 0.5}}, "Si_O_Si_bridges": 43, "oxygens_on_one_Si": 10, "O_O_bonds": 0}, "structure_from_the_learned_potentials": {"cell_angstrom": [10.5, 10.5, 30.0], "elements": "O Si O O O O O O Si Si O O O Si O O O Si O O Si O O O Si Si O Si Si Si Si O O O O O O Si Si O Si O Si O O O O O Si Si O O O Si O O O Si O O Si O Si O O Si Si O O O O O Hf O O O Hf O O O O O O O O O Hf O Hf O O O O O O O Hf O O O O O Hf O Hf O O O Hf O Hf Hf Hf O O O Hf O Hf Hf O O O Hf Hf O Hf O Hf O O Hf O O O Hf O Hf Hf Hf O Hf O O O Ac Lu O O Ac O Ac Ac Ac O O Ac O O O O O Lu O", "tags": "11000011000111110101000110110001100010001001010111000100100101010110100021211122221122221212212211122111121222221212111121122122212211111212211111111111111111111111", "positions_angstrom": [[9.267, 0.277, 11.922], [0.804, 1.106, 9.457], [7.84, 9.416, 5.847], [8.157, 5.403, 7.636], [1.144, 0.239, 6.094], [3.814, 4.537, 5.834], [6.434, 8.823, 10.625], [6.81, 0.842, 9.855], [5.002, 1.686, 6.369], [2.759, 5.348, 6.797], [5.724, 2.92, 5.623], [5.55, 2.194, 13.184], [4.387, 10.373, 10.033], [4.633, 9.179, 16.637], [5.826, 6.913, 12.43], [4.604, 4.475, 12.291], [7.448, 3.324, 9.144], [8.742, 4.416, 11.674], [1.737, 1.59, 8.216], [4.444, 7.78, 15.834], [8.158, 5.497, 6.008], [0.932, 2.723, 5.895], [3.029, 6.828, 6.215], [9.206, 4.811, 10.144], [9.556, 9.182, 11.899], [9.995, 9.21, 8.899], [9.868, 8.648, 10.403], [10.002, 1.756, 11.952], [6.322, 9.556, 6.413], [4.019, 7.942, 6.831], [8.679, 4.283, 8.686], [5.357, 5.771, 10.138], [9.553, 5.16, 12.827], [1.177, 5.092, 6.696], [6.14, 9.698, 8.031], [0.122, 8.522, 5.851], [0.462, 1.828, 13.254], [4.744, 5.787, 8.693], [5.435, 4.437, 6.078], [9.903, 0.354, 8.949], [5.77, 5.473, 11.64], [5.652, 0.36, 5.752], [0.051, 3.935, 6.473], [7.176, 4.788, 11.807], [9.838, 3.474, 7.868], [5.346, 2.908, 10.443], [8.956, 8.503, 7.887], [1.79, 0.183, 10.382], [3.241, 0.278, 11.137], [6.256, 2.255, 9.274], [4.578, 7.365, 8.267], [5.369, 8.294, 5.999], [9.338, 4.465, 5.52], [6.618, 8.388, 12.192], [8.583, 6.984, 5.608], [2.973, 9.179, 6.74], [0.241, 2.17, 10.552], [1.333, 9.26, 6.697], [5.412, 1.902, 7.914], [8.787, 2.826, 12.058], [9.041, 8.372, 6.265], [6.173, 9.401, 13.308], [1.845, 1.586, 6.596], [8.283, 8.21, 12.396], [5.596, 4.886, 7.64], [4.738, 2.769, 11.943], [5.918, 9.998, 9.614], [3.397, 1.702, 6.186], [3.229, 9.872, 12.444], [3.217, 5.222, 8.379], [0.969, 8.95, 8.254], [6.674, 5.241, 5.379], [6.43, 7.789, 24.195], [3.713, 0.824, 18.849], [10.386, 6.05, 24.568], [5.003, 5.271, 16.299], [7.514, 9.563, 18.647], [6.206, 2.367, 20.161], [2.328, 9.546, 24.615], [5.133, 9.538, 24.564], [2.647, 4.291, 22.791], [10.427, 4.302, 22.605], [3.651, 9.591, 20.919], [9.041, 2.803, 20.905], [2.329, 6.041, 24.609], [7.902, 0.792, 22.804], [6.428, 0.789, 24.191], [7.574, 9.543, 24.621], [10.006, 4.408, 19.515], [10.433, 0.793, 22.608], [6.14, 9.714, 20.111], [10.379, 2.554, 24.559], [2.652, 0.791, 22.8], [0.894, 0.494, 19.343], [5.183, 7.783, 22.606], [7.905, 7.796, 22.81], [2.511, 9.676, 19.328], [7.691, 7.735, 19.574], [10.082, 2.858, 18.201], [5.176, 4.288, 22.598], [2.322, 2.545, 24.61], [8.482, 4.188, 16.175], [4.926, 0.886, 20.446], [8.49, 0.85, 18.842], [3.207, 4.382, 20.429], [10.435, 7.807, 22.615], [7.837, 4.247, 18.885], [7.899, 4.297, 22.798], [3.767, 6.04, 23.082], [7.57, 2.543, 24.61], [9.017, 6.046, 23.094], [1.179, 4.295, 24.188], [3.935, 6.339, 17.543], [5.182, 0.785, 22.603], [3.873, 6.205, 20.933], [5.132, 6.034, 24.56], [9.708, 7.672, 20.119], [1.339, 4.359, 20.057], [5.709, 7.468, 20.528], [0.417, 7.615, 17.186], [5.128, 2.541, 24.557], [9.203, 9.583, 20.893], [3.745, 4.51, 18.546], [1.185, 7.796, 24.198], [1.179, 0.795, 24.193], [9.367, 8.879, 18.09], [3.768, 9.542, 23.087], [7.575, 6.039, 24.619], [9.012, 2.546, 23.085], [5.443, 7.013, 18.618], [10.384, 9.554, 24.579], [3.763, 2.542, 23.08], [3.701, 2.527, 21.009], [4.244, 0.02, 15.788], [6.254, 9.382, 17.065], [8.073, 2.668, 17.334], [1.086, 8.158, 19.304], [6.425, 4.29, 24.186], [9.804, 0.92, 20.409], [9.021, 9.546, 23.099], [2.653, 7.794, 22.803], [7.142, 3.96, 20.76], [6.23, 2.178, 16.715], [9.266, 5.874, 20.943], [2.026, 6.458, 16.934], [0.448, 3.656, 14.966], [10.044, 6.935, 13.812], [8.827, 1.265, 16.063], [0.952, 9.351, 16.326], [3.829, 2.602, 16.886], [9.892, 6.188, 18.485], [7.543, 6.137, 17.208], [3.59, 5.873, 14.301], [6.604, 0.745, 14.679], [1.445, 1.638, 16.099], [1.301, 5.976, 14.171], [1.913, 10.428, 14.3], [3.404, 1.865, 11.667], [6.505, 5.769, 20.88], [9.497, 7.036, 15.841], [0.18, 8.834, 13.005], [2.824, 3.799, 15.066], [10.496, 0.603, 17.245], [3.624, 8.811, 17.907]]}, "structure_after_r2SCAN": {"cell_angstrom": [10.5, 10.5, 30.0], "elements": "O Si O O O O O O Si Si O O O Si O O O Si O O Si O O O Si Si O Si Si Si Si O O O O O O Si Si O Si O Si O O O O O Si Si O O O Si O O O Si O O Si O Si O O Si Si O O O O O Hf O O O Hf O O O O O O O O O Hf O Hf O O O O O O O Hf O O O O O Hf O Hf O O O Hf O Hf Hf Hf O O O Hf O Hf Hf O O O Hf Hf O Hf O Hf O O Hf O O O Hf O Hf Hf Hf O Hf O O O Ac Lu O O Ac O Ac Ac Ac O O Ac O O O O O Lu O", "tags": "11000011000111110101000110110001100010001001010111000100100101010110100021211122221122221212212211122111121222221212111121122122212211111212211111111111111111111111", "positions_angstrom": [[9.134, 0.325, 11.77], [0.786, 1.124, 9.446], [7.84, 9.416, 5.847], [8.157, 5.403, 7.636], [1.144, 0.239, 6.094], [3.814, 4.537, 5.834], [6.335, 8.84, 10.611], [6.758, 0.86, 9.876], [5.002, 1.686, 6.369], [2.759, 5.348, 6.797], [5.724, 2.92, 5.623], [5.497, 2.245, 13.055], [4.318, 10.406, 9.974], [4.387, 9.373, 16.493], [5.782, 6.929, 12.416], [4.505, 4.517, 12.193], [7.448, 3.324, 9.144], [8.668, 4.451, 11.633], [1.737, 1.59, 8.216], [4.152, 7.998, 15.662], [8.158, 5.497, 6.008], [0.932, 2.723, 5.895], [3.029, 6.828, 6.215], [9.177, 4.86, 10.123], [9.479, 9.25, 11.837], [9.995, 9.21, 8.899], [9.87, 8.641, 10.388], [9.912, 1.778, 11.857], [6.322, 9.556, 6.413], [4.019, 7.942, 6.831], [8.679, 4.283, 8.686], [5.377, 5.824, 10.116], [9.464, 5.205, 12.78], [1.177, 5.092, 6.696], [6.14, 9.698, 8.031], [0.122, 8.522, 5.851], [0.355, 1.82, 13.153], [4.744, 5.787, 8.693], [5.435, 4.437, 6.078], [9.903, 0.354, 8.949], [5.715, 5.493, 11.628], [5.652, 0.36, 5.752], [0.051, 3.935, 6.473], [7.103, 4.782, 11.782], [9.838, 3.474, 7.868], [5.268, 2.964, 10.358], [8.956, 8.503, 7.887], [1.728, 0.181, 10.37], [3.188, 0.297, 11.108], [6.237, 2.274, 9.274], [4.578, 7.365, 8.267], [5.369, 8.294, 5.999], [9.338, 4.465, 5.52], [6.549, 8.412, 12.172], [8.583, 6.984, 5.608], [2.973, 9.179, 6.74], [0.196, 2.215, 10.487], [1.333, 9.26, 6.697], [5.412, 1.902, 7.914], [8.72, 2.863, 11.976], [9.041, 8.372, 6.265], [6.16, 9.399, 13.323], [1.845, 1.586, 6.596], [8.221, 8.237, 12.288], [5.596, 4.886, 7.64], [4.646, 2.821, 11.857], [5.858, 10.026, 9.606], [3.397, 1.702, 6.186], [3.175, 9.887, 12.404], [3.217, 5.222, 8.379], [0.969, 8.95, 8.254], [6.674, 5.241, 5.379], [5.93, 8.143, 23.971], [3.346, 1.108, 18.593], [9.886, 6.405, 24.345], [4.731, 5.482, 16.113], [7.165, 9.874, 18.537], [5.694, 2.769, 19.95], [1.828, 9.901, 24.392], [4.633, 9.892, 24.341], [2.147, 4.646, 22.568], [9.927, 4.657, 22.382], [3.152, 9.978, 20.716], [8.557, 3.16, 20.735], [1.829, 6.395, 24.386], [7.403, 1.147, 22.58], [5.929, 1.144, 23.968], [7.075, 9.897, 24.398], [9.621, 4.772, 19.433], [9.934, 1.148, 22.385], [5.69, 10.046, 19.913], [9.879, 2.908, 24.336], [2.153, 1.146, 22.577], [0.532, 0.759, 19.208], [4.684, 8.138, 22.383], [7.405, 8.151, 22.587], [2.143, 9.959, 19.053], [7.295, 8.068, 19.477], [9.745, 3.048, 18.303], [4.676, 4.643, 22.375], [1.823, 2.9, 24.387], [8.331, 4.508, 16.054], [4.475, 1.226, 20.221], [8.051, 1.181, 18.663], [2.831, 4.71, 20.202], [9.935, 8.162, 22.392], [7.466, 4.589, 18.675], [7.399, 4.652, 22.575], [3.267, 6.395, 22.858], [7.07, 2.897, 24.386], [8.517, 6.401, 22.871], [0.679, 4.649, 23.965], [3.638, 6.561, 17.332], [4.682, 1.14, 22.38], [3.459, 6.542, 20.712], [4.632, 6.388, 24.337], [9.323, 8.036, 19.954], [0.963, 4.855, 19.894], [5.327, 7.779, 20.321], [0.136, 7.873, 17.106], [4.628, 2.896, 24.334], [8.766, 9.977, 20.663], [3.378, 4.756, 18.34], [0.685, 8.151, 23.975], [0.68, 1.15, 23.97], [8.984, 9.135, 17.965], [3.268, 9.896, 22.864], [7.075, 6.394, 24.396], [8.513, 2.901, 22.862], [5.141, 7.148, 18.455], [9.885, 9.909, 24.356], [3.263, 2.897, 22.857], [3.188, 2.823, 20.795], [4.036, 0.22, 15.646], [6.01, 9.553, 16.892], [7.848, 2.984, 17.174], [0.729, 8.434, 19.173], [5.925, 4.645, 23.963], [9.411, 1.325, 20.154], [8.521, 9.901, 22.876], [2.154, 8.149, 22.58], [6.713, 4.319, 20.509], [6.064, 2.39, 16.552], [8.831, 6.23, 20.762], [1.702, 6.704, 16.824], [0.269, 3.822, 14.751], [9.839, 7.075, 13.719], [8.687, 1.628, 15.895], [0.83, 9.654, 16.444], [3.652, 2.878, 16.651], [9.529, 6.503, 18.345], [7.257, 6.49, 16.972], [3.397, 6.07, 14.061], [6.514, 0.852, 14.636], [1.267, 1.905, 16.015], [1.106, 6.189, 14.071], [1.82, 10.566, 14.26], [3.323, 1.9, 11.589], [6.125, 6.129, 20.824], [9.258, 7.404, 15.69], [0.07, 8.973, 12.983], [2.657, 3.964, 14.752], [10.291, 0.933, 17.109], [3.42, 9.016, 17.79]]}, "run_times": ["melt and quench of 2 cells with the learned potential PET-MAD, 64 runs (164 atoms): 3,224 to 7,169 s each on 4 vCPUs (AMD EPYC, Intel Xeon).", "r²SCAN relaxation, 128 runs (164 atoms): 343 to 2,541 s each on 16 vCPUs (AMD EPYC, Intel Xeon).", "HSE06 single point, 4 runs (164 atoms): 760 to 2,092 s each on 16 vCPUs (AMD EPYC, Intel Xeon)."]}